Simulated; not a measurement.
{"film": "amorphous Ta₂O₅", "guest": "Al", "charge": "+3", "method": "Plane-wave PAW DFT in our DFT code, at Γ, in fixed periodic cells with one added atom of the guest. Many starts were proposed by a learned potential, and r²SCAN found every structure here, with a cutoff of 330 eV, coarse grids and a held total spin. Energies are single points at those structures, with a free spin and the program's search for lower electronic states, in r²SCAN, r²SCAN+rVV10 and PBEsol at 570 eV, and in HSE06 and DD-PBE0 at 510 eV. (The cutoffs are smooth, and the program's warnings quote their upper ends, 10% higher.) Another method may prefer another site, spin or path than r²SCAN's. DD-PBE0 is PBE0 with 1/ε∞ of exact exchange, here 0.23. A full shell with a wide gap was tested for a magnetic state only in r²SCAN. There is no spin–orbit coupling, and no thermal or zero-point term. A cell's highest filled and lowest empty Kohn–Sham levels are given where they lie at the guest, shifted for its images, which can put them outside the gap.", "cells": "The film is modelled by 6 periodic cells, with no surface, which were chosen from 8 for a low energy and a wide gap. First the learned potential PET-MAD-S 1.6 quenched them from the melt at a median rate of about 70 K/ps, with springs to keep hot anions from pairing. r²SCAN, in an earlier build of our DFT code, then aged each by keeping whichever of over 100 local disturbances lowered it, and r²SCAN+rVV10 relaxed it to zero stress. This record uses 3 of them.", "check_against_measurements": "This film and charge haven't been checked. In the method's main check, which it missed, singly charged ions' barriers in SiO₂ and As₂Se₃ were about a quarter too low. Six looser comparisons were from 56% too low to 31% too high, and four disputed or doubtful measurements were missed by factors of 2 to 9.", "known_errors": "Cells' barriers scatter by a median 21% of their mean. A missed chain leaves a barrier too high, and a missed site too low. Searched twice as hard from another seed, 11 barriers under 2.8 eV moved by a mean of 7% (37% at worst). Higher ones are usually too high: 11 moved by a mean of 12% (39% at worst), mostly downwards. The RPA, at r²SCAN's structures, differed from 113 full shells' barriers by a mean of 4%, and VASP's r²SCAN from 14 barriers by 1%. In cells four times as large, 9 barriers at charge +1 moved by a mean of 1.4%, and 3 other saddles weren't found again. Real films have rarer and deeper traps, and other defects, than a few small cells do.", "film_alone": {"atoms_in_a_cell": {"O": 75, "Ta": 30}, "density_g_per_cm3": 7.82, "r²SCAN_permittivity_at_Γ_as_a_median_of_three_cells": {"static": 22.33, "optical": 4.35}, "gap_at_Γ_eV": {"r²SCAN": 3.74, "r²SCAN+rVV10": 3.73, "PBEsol": 3.27, "HSE06": 4.81, "DD-PBE0": 5.39}}, "definitions": "A cell's barrier is the highest top on the lowest chain of hops found that takes the guest from its lowest site to a site at least 10 Å away, and counts from the lowest site. The search, in r²SCAN, pulled the guest from the low sites in many directions, ran elastic bands between some of them, converged the saddles that mattered, and relaxed to both sides of each. The other methods were run only at the first site and r²SCAN's one or two highest tops, so they can miss their own highest. It's that atom's own barrier, with no field and no other defect. The charge is the whole cell's, and the barrier has no correction for its images. The film's strain energy is that of its atoms as they stand, with the guest taken away, over the untouched film. Its lasting change compares the last site with the first, each emptied and relaxed. Two of the film's atoms count as bonded up to 0.33 Å over their covalent radii's sum, unless both are Si, Ge, B or P and they share two or more N, O or C neighbours. A bond is listed as broken or made only if their distance also changes by over 0.5 Å, and a metal's contacts with metals, Si or Ge aren't listed.", "this_charge's_mean_energy_over_the_stablest_at_mid-gap_eV": {"r²SCAN": 0.0, "HSE06": 0.0}, "mean_barrier_eV": {"r²SCAN": 2.48, "r²SCAN+rVV10": 2.49, "PBEsol": 2.35, "HSE06": 2.47, "DD-PBE0": 2.47}, "methods_spread_percent_of_r²SCAN's": 6, "methods_agree_on_the_cells'_order": true, "rates": {"about": "log₁₀ of the rate a second of such a move, from each method's mean barrier, with an assumed prefactor of 10¹³ a second, no field, and the film and the charge unchanged. An error of 0.2 eV is 1.5 powers of ten at 400 °C.", "100 °C": {"r²SCAN": -20.5, "r²SCAN+rVV10": -20.6, "PBEsol": -18.7, "HSE06": -20.4, "DD-PBE0": -20.4, "r²SCAN's_slowest_and_fastest_cells": [-23.4, -15.5]}, "400 °C": {"r²SCAN": -5.6, "r²SCAN+rVV10": -5.6, "PBEsol": -4.6, "HSE06": -5.5, "DD-PBE0": -5.5, "r²SCAN's_slowest_and_fastest_cells": [-7.2, -2.8]}}, "by_cell": {"cell 1": {"search": "173 pulls and 10 bands met 108 sites and 14 converged saddles, in 6,310 force calls, of which the last 3,877 gained little or nothing.", "barrier_eV": {"r²SCAN": 2.63, "r²SCAN+rVV10": 2.65, "PBEsol": 2.45, "HSE06": 2.63, "DD-PBE0": 2.62, "RPA on r²SCAN's orbitals, at Γ only, with a screening cutoff of 400 eV": 2.69}, "r²SCAN": {"lowest_site": {"film's_bonds_changed": {"broken": {"Ta–O": 1}, "made": {"Ta–O": 1}}, "neighbours_Å": "O 1.76, O 1.76, O 1.77, O 1.79", "guest's_Bader_charge_e": 2.59, "cell's_moment_μB": 0, "film's_strain_energy_eV": 4.5, "atoms_within_3.6_Å_of_the_guest_xyz": "O -0.24 -1.72 -0.31; O -1.22 0.84 0.96; O 1.64 0.40 0.53; O -0.41 1.05 -1.38; O 0.50 -0.10 2.90; O 2.02 0.28 -2.17; Ta -1.65 2.47 -0.35; O 0.23 3.09 0.15; Ta -1.28 0.38 2.89; O -0.53 -1.01 -3.01; Ta -1.24 -2.29 -1.94; Ta 3.14 0.55 -0.77; Ta 0.32 0.88 -3.20; O -2.43 -1.03 2.28; Ta 2.42 0.32 2.50"}, "highest_top": {"distance_from_the_lowest_site_Å": 9.7, "film's_bonds_changed_since_then": {"broken": {"Ta–O": 4}, "made": {"Ta–O": 2}}, "neighbours_Å": "O 1.70, O 1.80, O 1.82, O 1.83, O 2.35", "guest's_Bader_charge_e": 2.58, "cell's_moment_μB": 0, "film's_strain_energy_eV": 6.95, "atoms_within_3.6_Å_of_the_guest_xyz": "O 0.86 -1.04 -1.03; O -0.68 -0.97 1.35; O -0.71 1.59 -0.52; O 0.80 0.99 1.31; O -2.25 -0.43 -0.53; Ta 0.71 -0.86 2.62; Ta -2.72 0.23 1.20; Ta -0.15 2.73 1.24; O -0.23 0.38 -3.08; O -1.69 1.50 2.15; O 2.40 -1.03 1.72; Ta -0.56 2.06 -2.34; Ta 0.50 -1.46 -2.85; O 1.32 2.47 -2.07; O -1.37 -2.10 -2.44"}, "hops": [{"top_eV": 1.56, "neighbours_at_the_top_Å": "O 1.71, O 1.72, O 1.74", "next_site_eV": 0.61, "neighbours_there_Å": "O 1.77, O 1.78, O 1.79, O 1.83", "guest_moves_Å": 2.1, "film's_largest_move_Å": 0.8, "lesser_sites_passed": 1}, {"top_eV": 2.25, "neighbours_at_the_top_Å": "O 1.79, O 1.80, O 1.91, O 1.93, O 2.24, O 2.26", "next_site_eV": 1.52, "neighbours_there_Å": "O 1.77, O 1.77, O 1.80, O 1.82", "guest_moves_Å": 8.2, "film's_largest_move_Å": 1.4, "lesser_sites_passed": 12}, {"top_eV": 2.05, "neighbours_at_the_top_Å": "O 1.78, O 1.80, O 1.84, O 1.93, O 2.32", "next_site_eV": 1.24, "neighbours_there_Å": "O 1.76, O 1.78, O 1.83, O 1.86, O 2.00", "guest_moves_Å": 1.3, "film's_largest_move_Å": 1.5, "lesser_sites_passed": 1}, {"top_eV": 2.63, "neighbours_at_the_top_Å": "O 1.70, O 1.80, O 1.82, O 1.83, O 2.35", "next_site_eV": 1.82, "neighbours_there_Å": "O 1.76, O 1.82, O 1.89, O 1.92", "guest_moves_Å": 3.2, "film's_largest_move_Å": 1.4, "lesser_sites_passed": 3}, {"top_eV": 2.39, "top_is": "the highest point of a pull or a band, as no saddle converged", "neighbours_at_the_top_Å": "O 1.81, O 1.81, O 1.91, O 1.92, O 2.16", "next_site_eV": 0.91, "neighbours_there_Å": "O 1.76, O 1.83, O 1.85, O 1.85, O 1.94", "guest_moves_Å": 3.0, "film's_largest_move_Å": 1.5}, {"top_eV": 1.65, "neighbours_at_the_top_Å": "O 1.74, O 1.76, O 1.80, O 2.04", "next_site_eV": 0.61, "neighbours_there_Å": "O 1.77, O 1.78, O 1.79, O 1.83", "guest_moves_Å": 1.5, "film's_largest_move_Å": 0.4}], "film's_bonds_changed_at_the_end": {"broken": {"Ta–O": 1}, "made": {"Ta–O": 1}}, "lasting_change_in_the_film_eV": 0.0}}, "cell 2": {"search": "5 paths that a learned potential proposed, 703 pulls and 32 bands met 298 sites and 81 converged saddles, in 29,046 force calls, of which the last 5,929 gained little or nothing.", "barrier_eV": {"r²SCAN": 2.11, "r²SCAN+rVV10": 2.13, "PBEsol": 1.98, "HSE06": 2.07, "DD-PBE0": 2.07}, "r²SCAN": {"lowest_site": {"film's_bonds_changed": {"broken": {"Ta–O": 7}, "made": {"Ta–O": 6}}, "neighbours_Å": "O 1.80, O 1.82, O 1.84, O 1.93, O 2.00, O 2.34", "guest's_Bader_charge_e": 2.61, "cell's_moment_μB": 0, "film's_strain_energy_eV": 6.3, "atoms_within_3.6_Å_of_the_guest_xyz": "O 0.56 -0.80 -1.52; O 1.16 -0.24 1.37; O -1.51 0.62 -0.85; O -1.20 -1.16 0.97; O 0.65 1.81 -0.56; O -0.88 1.29 1.74; Ta -1.15 2.62 -1.16; O 3.20 0.62 0.12; Ta -2.26 -0.06 2.36; O 0.63 -3.25 0.46; Ta 0.53 1.35 3.02; O 1.93 2.18 1.76; Ta -1.39 -3.08 0.76; O -2.79 -1.91 -0.79; Ta 2.51 2.43 -0.22; Ta 0.39 -0.95 -3.36; Ta -3.43 0.06 -1.03"}, "highest_top": {"distance_from_the_lowest_site_Å": 8.9, "film's_bonds_changed_since_then": {"broken": {"Ta–O": 5}, "made": {"Ta–O": 7}}, "neighbours_Å": "O 1.74, O 1.77, O 1.79, O 1.83", "guest's_Bader_charge_e": 2.57, "cell's_moment_μB": 0, "film's_strain_energy_eV": 5.13, "atoms_within_3.6_Å_of_the_guest_xyz": "O 1.40 0.63 0.81; O -1.14 -0.43 -1.29; O -0.84 1.57 0.23; O 0.92 -1.50 -0.50; O 0.87 1.07 -2.35; Ta -2.25 1.11 -1.14; O -1.05 -1.95 1.67; Ta 0.75 -1.03 -2.64; Ta 0.31 2.38 1.71; Ta 0.51 -2.81 0.94; O -0.34 0.93 2.97; Ta 3.09 -0.40 0.30; O 2.75 -0.11 -1.60; O -3.09 0.84 0.80; O 2.28 -1.91 1.46; O -1.51 1.80 -2.69"}, "hops": [{"top_eV": 1.99, "neighbours_at_the_top_Å": "O 1.82, O 1.84, O 1.88, O 2.03, O 2.31", "next_site_eV": 0.76, "neighbours_there_Å": "O 1.76, O 1.78, O 1.80, O 1.82, O 1.94", "guest_moves_Å": 4.9, "film's_largest_move_Å": 1.9, "lesser_sites_passed": 10}, {"top_eV": 1.72, "neighbours_at_the_top_Å": "O 1.73, O 1.81, O 1.89, O 1.91, O 2.15, O 2.44", "next_site_eV": 0.28, "neighbours_there_Å": "O 1.77, O 1.80, O 1.80, O 1.87, O 2.04", "guest_moves_Å": 2.5, "film's_largest_move_Å": 0.8}, {"top_eV": 1.76, "neighbours_at_the_top_Å": "O 1.80, O 1.86, O 1.87, O 1.95, O 1.98", "next_site_eV": 0.2, "neighbours_there_Å": "O 1.78, O 1.79, O 1.80, O 1.86, O 2.00", "guest_moves_Å": 0.0, "film's_largest_move_Å": 1.7, "lesser_sites_passed": 3}, {"top_eV": 2.02, "neighbours_at_the_top_Å": "O 1.69, O 1.75, O 1.77, O 1.94, O 2.16", "next_site_eV": 1.12, "neighbours_there_Å": "O 1.75, O 1.76, O 1.82, O 1.86, O 1.99", "guest_moves_Å": 2.6, "film's_largest_move_Å": 0.8}, {"top_eV": 2.11, "neighbours_at_the_top_Å": "O 1.74, O 1.77, O 1.79, O 1.83", "next_site_eV": 0.99, "neighbours_there_Å": "O 1.83, O 1.87, O 1.88, O 1.92, O 1.98, O 2.26", "guest_moves_Å": 2.7, "film's_largest_move_Å": 0.9, "lesser_sites_passed": 2}, {"top_eV": 2.09, "neighbours_at_the_top_Å": "O 1.73, O 1.74, O 1.74, O 2.35, O 2.45", "next_site_eV": 1.0, "neighbours_there_Å": "O 1.80, O 1.84, O 1.86, O 1.88, O 1.99", "guest_moves_Å": 2.1, "film's_largest_move_Å": 0.7}], "film's_bonds_changed_at_the_end": {"broken": {"Ta–O": 7}, "made": {"Ta–O": 8}}, "lasting_change_in_the_film_eV": -0.97}}, "cell 3": {"search": "7 paths that a learned potential proposed, 291 pulls and 22 bands met 189 sites and 35 converged saddles, in 13,787 force calls, of which the last 3,853 gained little or nothing.", "barrier_eV": {"r²SCAN": 2.69, "r²SCAN+rVV10": 2.7, "PBEsol": 2.62, "HSE06": 2.73, "DD-PBE0": 2.72}, "r²SCAN": {"lowest_site": {"film's_bonds_changed": {"broken": {"Ta–O": 6}, "made": {"Ta–O": 7}}, "neighbours_Å": "O 1.73, O 1.75, O 1.76, O 1.76, O 2.44", "guest's_Bader_charge_e": 2.59, "cell's_moment_μB": 0, "film's_strain_energy_eV": 4.88, "atoms_within_3.6_Å_of_the_guest_xyz": "O 1.71 0.26 0.12; O -0.84 1.44 0.52; O -0.57 -1.21 1.13; O -0.57 -0.80 -1.47; O 0.22 1.64 -1.80; Ta -0.58 -2.85 -0.79; Ta 0.02 3.03 -0.30; Ta -1.14 0.49 -2.94; Ta -1.18 -1.15 2.91; O 0.76 -3.32 0.44; O -2.76 0.59 -1.97; O -2.40 0.32 2.58; Ta 3.48 0.75 -0.04"}, "highest_top": {"distance_from_the_lowest_site_Å": 9.9, "film's_bonds_changed_since_then": {"broken": {"Ta–O": 10}, "made": {"Ta–O": 7}}, "neighbours_Å": "O 1.73, O 1.78, O 1.78, O 2.39, O 2.45", "guest's_Bader_charge_e": 2.58, "cell's_moment_μB": 0, "film's_strain_energy_eV": 5.91, "atoms_within_3.6_Å_of_the_guest_xyz": "O 0.90 -1.01 -1.08; O -1.58 0.31 0.75; O 0.86 1.30 0.88; O -1.60 0.80 -1.59; O 1.11 -1.47 1.61; Ta -0.87 1.68 2.11; O -0.85 0.10 3.17; O -1.36 2.99 0.71; Ta -3.29 0.22 -0.70; O -1.26 -1.63 -2.71; Ta 2.70 -0.76 -1.93; O -0.08 -3.37 -0.58; Ta 0.92 -3.24 1.00"}, "hops": [{"top_eV": 2.43, "neighbours_at_the_top_Å": "O 1.77, O 1.81, O 1.82, O 1.90, O 1.91", "next_site_eV": 1.28, "neighbours_there_Å": "O 1.81, O 1.86, O 1.89, O 1.89, O 2.05, O 2.20", "guest_moves_Å": 2.6, "film's_largest_move_Å": 2.4, "lesser_sites_passed": 2}, {"top_eV": 2.32, "top_is": "the highest point of a pull or a band, as no saddle converged", "neighbours_at_the_top_Å": "O 1.76, O 1.89, O 1.92, O 2.04, O 2.14, O 2.16", "next_site_eV": 0.27, "neighbours_there_Å": "O 1.74, O 1.79, O 1.82, O 1.83", "guest_moves_Å": 3.0, "film's_largest_move_Å": 1.6, "lesser_sites_passed": 5}, {"top_eV": 2.35, "neighbours_at_the_top_Å": "O 1.67, O 1.71, O 1.73", "next_site_eV": 1.36, "neighbours_there_Å": "O 1.85, O 1.85, O 1.90, O 1.90, O 1.91", "guest_moves_Å": 2.5, "film's_largest_move_Å": 1.1, "lesser_sites_passed": 1}, {"top_eV": 2.06, "neighbours_at_the_top_Å": "O 1.79, O 1.79, O 1.80, O 1.84, O 2.39, O 2.41", "next_site_eV": 0.91, "neighbours_there_Å": "O 1.76, O 1.80, O 1.82, O 1.84, O 1.87", "guest_moves_Å": 2.4, "film's_largest_move_Å": 0.9, "lesser_sites_passed": 2}, {"top_eV": 2.69, "neighbours_at_the_top_Å": "O 1.73, O 1.78, O 1.78, O 2.39, O 2.45", "next_site_eV": 1.64, "neighbours_there_Å": "O 1.72, O 1.73, O 1.77, O 1.80", "guest_moves_Å": 4.0, "film's_largest_move_Å": 1.3, "lesser_sites_passed": 6}, {"top_eV": 2.27, "neighbours_at_the_top_Å": "O 1.79, O 1.81, O 1.82, O 1.85, O 2.34", "next_site_eV": 1.89, "neighbours_there_Å": "O 1.81, O 1.81, O 1.82, O 1.86, O 1.87", "guest_moves_Å": 1.2, "film's_largest_move_Å": 1.4, "lesser_sites_passed": 1}], "film's_bonds_changed_at_the_end": {"broken": {"Ta–O": 11}, "made": {"Ta–O": 11}}, "lasting_change_in_the_film_eV": -0.74}}}, "run_times": ["further relaxations at one charge, in r²SCAN at the searches' cutoff, in our DFT code, 3 runs (106 atoms): 1,512 to 2,389 s each on 8 vCPUs (AMD EPYC, Intel Xeon).", "a stretch of the search for hops, in r²SCAN at the searches' cutoff, in our DFT code, 17 runs (106 atoms): 4 to 7,729 s each on 8 vCPUs (AMD EPYC, Intel Xeon).", "bands that could complete a lower chain, in r²SCAN at the searches' cutoff, in our DFT code, 4 runs (106 atoms): 24 to 37 s each on one H100.", "single points in r²SCAN, with the search for lower states, in our DFT code, 11 runs (105 to 106 atoms): 71 to 654 s each on 8 vCPUs (AMD EPYC, Intel Xeon).", "single points in r²SCAN, then r²SCAN+rVV10, then PBEsol, with the search for lower states, in our DFT code, 7 runs (106 atoms): 133 to 272 s each on 8 vCPUs (AMD EPYC, Intel Xeon).", "single points in HSE06, then DD-PBE0, with the search for lower states, in our DFT code, 4 runs (106 atoms): 15 to 23 s each on one H200.", "relaxations of the film with the guest taken out, in r²SCAN at the searches' cutoff, in our DFT code, 3 runs (105 atoms): 271 to 411 s each on 4 vCPUs (AMD EPYC, Intel Xeon).", "single point with r²SCAN, then the RPA, in our DFT code, 2 runs (106 atoms): 48 to 57 s each on one H200.", "searches for saddles and their ends with a learned potential, and not DFT, 4 runs (106 atoms): 446 to 751 s each on one shared H100.", "saddles from proposed paths, in r²SCAN at the searches' cutoff, in our DFT code, 2 runs (106 atoms): 1,823 to 3,212 s each on 8 vCPUs (AMD EPYC).", "a stretch of the search for hops, in r²SCAN at the searches' cutoff, in our DFT code, 2 runs (106 atoms): 490 to 669 s each on one H100.", "single points in HSE06, then DD-PBE0, with the search for lower states, in our DFT code (106 atoms): 832 s on 16 vCPUs (Intel Xeon).", "single points in HSE06, then DD-PBE0, with the search for lower states, in our DFT code, 2 runs (106 atoms): 21 to 24 s each on one H100."]}